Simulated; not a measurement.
{"formula": "LuNiC2", "space_group": "Amm2", "property": "sound speeds, the Debye temperature, and rough estimates of the thermal conductivity", "method": {"name": "Christoffel's equation for sound, starting from the crystal as relaxed in rev-vdW-DF2", "program": "VASP 6.6.1", "run_in": "rev-vdW-DF2", "by_quantity": ["Debye temperature, longitudinal speed of sound, transverse speed of sound: rev-vdW-DF2, from the elastic constants"], "in_general": "The elastic constants, from strained cells in the ground state's own method, give the speeds and the Debye temperature. Cahill's model gives the conductivity of a glass, and Slack's formula a rough one for the crystal, with no scattering calculated and the anharmonicity guessed from Poisson's ratio. In our test on 51 measured crystals, with r²SCAN's elastic constants, Slack's was typically off by a factor of 2.6, either way. The ground state's own program gives the stresses. Our own scripts fit the elastic constants to them, and apply the published formulas."}, "values": {"longitudinal_sound_speed_of_a_polycrystal_in_km/s": 5.76, "shear_sound_speed_of_a_polycrystal_in_km/s": 3.33, "Debye_mean_of_the_sound_speeds_in_km/s": 3.67, "highest_sound_speed_in_any_direction_in_km/s": 6.76, "lowest_sound_speed_in_any_direction_in_km/s": 3.04, "acoustic_impedance_of_a_polycrystal_in_MRayl": 53.9, "Debye_temperature_from_the_elastic_constants_in_K": 485, "least_lattice_thermal_conductivity_at_300_K_by_Cahill's_model_in_W/(m_K)": 1.16, "lattice_thermal_conductivity_at_300_K_by_Slack's_formula_in_W/(m_K)": null}, "structure": {"cell": {"a": 3.44, "b": 4.474, "c": 5.942}, "sites": [["Lu", "2a", 0, 0, 0], ["Ni", "2b", 0.5, 0, 0.3891], ["C", "4e", 0.5, 0.1538, 0.6996]], "relaxed_in": "rev-vdW-DF2", "starting_structure": "a calculated one from the Materials Project"}, "notes_on_the_results": {"notes": ["Sound, from the elastic constants by VASP's rev-vdW-DF2: in a polycrystal 5.76 km/s lengthwise and 3.33 in shear, from a bulk modulus of 172 GPa, a shear modulus of 104 GPa and a density of 9.36 g/cm³. Its acoustic impedance is 53.9 MRayl.", "The three waves' speeds in km/s are 4.89, 3.15 and 3.04 along a; 6.70, 3.79 and 3.04 along b; 6.11, 3.79 and 3.15 along c. Over all directions they range from 3.04 to 6.76.", "Debye temperature: 485 K, from a mean speed of 3.67 km/s, which is over the single crystal's directions and weights the slowest waves most.", "Cahill's model gives 1.16 W/(m K) at 300 K for the conductivity that its lattice would have as a glass, which is roughly the least that it could have.", "In rev-vdW-DF2 it is a metal, whose electrons carry and scatter heat, so Slack's estimate is left out."]}, "run_times": {"this_calculation": ["The learned potential PET-OMat, finite-difference Hessian to precondition DFT's relaxation, 6 runs (4 atoms): 9 to 11 s each on 4 vCPUs (AMD EPYC), summing to 62 s.", "VASP, rev-vdW-DF2 relaxation in a fixed cell for the elastic constants, 6 runs (4 atoms, 8,400 k-points): from 35 min (3 steps) to 60 min (4 steps) on 16 vCPUs, summing to 4.8 h.", "Together these used 77 vCPU-hours."]}}